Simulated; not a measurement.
{"formula": "Ba2Pt5Au12", "space_group": "R-3m", "property": "Bader charges", "method": {"name": "r²SCAN, with Bader's analysis of the density", "program": "our DFT code", "known_error": "In our tests on over 100 crystals, our DFT code's and VASP's mean charges of an element differed by 0.01 e in the median, and by about 0.3 e at most, in perchlorates, where our DFT code's match a calculation with all the electrons."}, "notes": ["A Bader charge is not an oxidation state: in a salt it's usually smaller, and in an alloy it also counts how the atoms share the space.", "Our own script averages the atoms' charges, and gives any maximum of the density on a bond between two like atoms of a non-metal or metalloid to those atoms.", "Electrons between the atoms, as in an electride, count as an atom's unless the density has a maximum there.", "The values leave out spin–orbit coupling."], "structure": {"cell": {"a": 9.594, "c": 13.992}, "sites": [["Ba", "6c", 0, 0, 0.3353], ["Pt", "6c", 0, 0, 0.1005], ["Pt", "9d", 0.5, 0, 0.5], ["Au", "18f", 0.2964, 0, 0], ["Au", "18h", 0.1652, 0.8348, 0.1806]], "relaxed_in": "r²SCAN", "starting_structure": "a calculated one from the Alexandria database"}, "values": {"mean_charges_e": {"Ba": 1.41, "Pt": -0.19, "Au": -0.15}, "mean_basin_volumes_Å3": {"Ba": 23.4, "Pt": 18.2, "Au": 19.5}}, "ground_state": {"method": "r²SCAN", "program": "our DFT code", "energy_above_hull_meV_per_atom": 59, "magnetic_order": "none"}, "run_times": {"this_property": ["Our DFT code, r²SCAN single point with Bader charges (19 atoms, 256 k-points): 22 s on 16 vCPUs (Intel Xeon)."]}}